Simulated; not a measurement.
{"series": "Ions by the loss of CO from Co(CO)ₙ(NO), in the gas", "what_changes": "the number of CO ligands, n", "about": "These values are gathered from the members' own records, and the series may have further members that aren't given here. A pair of members is compared in the methods that have both. The methods disagree on it if two put it in opposite orders, each by more than any stated margin, and it's otherwise too close to tell if one is within that margin. Signs are counted likewise. A percentage is null where the mean size is within the margin. Agreement between methods doesn't show that they're right.", "quantities": [{"quantity": "the threshold at 0 K of dissociative ionisation, in eV", "methods_and_checks": ["A threshold is the least energy that an electron has to bring for the parts at rest, with no barrier or resonance calculated, and a negative one means that the step gives out energy. Single points in PySCF, in a triple-zeta basis with diffuse functions (quadruple zeta for CCSD(T)), on ωB97X-D3(BJ) structures, with a shared spin–orbit shift and, unless the value is vertical, zero-point energy. A member may never have been made. Each ion has the lowest form that any start reached. Other isomers weren't searched for, and may lie lower. The check that follows covers only the members that are marked as within it. On 16 measured thresholds of dissociative ionisation (of halomethanes, three hydrides and three carbonyls), ωB97M-V is off by a mean of 0.25 eV (2.1%), which passes the limit of 3% that was set beforehand, as do its trends."], "members": [{"member": "e⁻ + Co(CO)(NO) → Co(NO)⁺ + CO + 2 e⁻", "note": "ωB97M-V is 0.36 eV from CCSD(T) for this value, so the main value is unsure. In ωB97M-V, Co(CO)(NO) is a mixture of spins (⟨S²⟩ is 1.46, against 0.00 for a pure singlet), and no energy is corrected for that. Its own record has more doubts.", "ωB97M-V": 8.73, "PBE0-D3(BJ)": 9.17, "r²SCAN-D4": 9.71, "B2GP-PLYP-D3(BJ)": 8.94, "CCSD(T)": 9.09}, {"member": "e⁻ + Co(CO)2(NO) → Co(CO)(NO)⁺ + CO + 2 e⁻", "note": "ωB97M-V is 0.67 eV from CCSD(T) for this value, so the main value is unsure. CCSD(T) is unsure, since its triples move it by 0.87 eV for this value. Its own record has more doubts.", "ωB97M-V": 8.41, "PBE0-D3(BJ)": 8.89, "r²SCAN-D4": 9.7, "B2GP-PLYP-D3(BJ)": 8.61, "CCSD(T)": 9.08}, {"member": "e⁻ + Co(CO)3(NO) → Co(CO)2(NO)⁺ + CO + 2 e⁻", "note": "ωB97M-V is 0.97 eV from CCSD(T) for this value, so the main value is unsure. CCSD(T) is unsure, since its triples move it by 1.07 eV for this value. Its own record has more doubts.", "ωB97M-V": 8.47, "PBE0-D3(BJ)": 9.02, "r²SCAN-D4": 10.03, "B2GP-PLYP-D3(BJ)": 8.94, "CCSD(T)": 9.43}], "agreement": {"margin": 0.05, "all methods": {"on_each_member's_sign": {"agree": 3, "disagree": 0}, "on_each_pair's_order": {"agree": 1, "disagree": 1, "too_close_to_tell": 1}}, "PBE0-D3(BJ) against ωB97M-V": {"on_each_member's_sign": {"agree": 3, "disagree": 0}, "on_each_pair's_order": {"agree": 3, "disagree": 0}, "mean_difference": 0.49, "mean_absolute_difference_as_percent_of_the_mean_size": 5.7, "mean_absolute_difference_in_changes_between_members_as_percent_of_their_mean_size": 34.4}, "r²SCAN-D4 against ωB97M-V": {"on_each_member's_sign": {"agree": 3, "disagree": 0}, "on_each_pair's_order": {"agree": 1, "disagree": 1, "too_close_to_tell": 1}, "mean_difference": 1.28, "mean_absolute_difference_as_percent_of_the_mean_size": 15.0, "mean_absolute_difference_in_changes_between_members_as_percent_of_their_mean_size": 181.2}, "B2GP-PLYP-D3(BJ) against ωB97M-V": {"on_each_member's_sign": {"agree": 3, "disagree": 0}, "on_each_pair's_order": {"agree": 2, "disagree": 0, "too_close_to_tell": 1}, "mean_difference": 0.293, "mean_absolute_difference_as_percent_of_the_mean_size": 3.4, "mean_absolute_difference_in_changes_between_members_as_percent_of_their_mean_size": 84.4}, "CCSD(T) against ωB97M-V": {"on_each_member's_sign": {"agree": 3, "disagree": 0}, "on_each_pair's_order": {"agree": 1, "disagree": 1, "too_close_to_tell": 1}, "mean_difference": 0.663, "mean_absolute_difference_as_percent_of_the_mean_size": 7.8, "mean_absolute_difference_in_changes_between_members_as_percent_of_their_mean_size": 187.5}}}, {"quantity": "the threshold at 0 K of dissociative attachment, with the electron on what remains, in eV", "methods_and_checks": ["A threshold is the least energy that an electron has to bring for the parts at rest, with no barrier or resonance calculated, and a negative one means that the step gives out energy. Single points in PySCF, in a triple-zeta basis with diffuse functions (quadruple zeta for CCSD(T)), on ωB97X-D3(BJ) structures, with a shared spin–orbit shift and, unless the value is vertical, zero-point energy. A member may never have been made. Each ion has the lowest form that any start reached. Other isomers weren't searched for, and may lie lower. Thresholds of attachment aren't checked against measurements."], "members": [{"member": "e⁻ + Co(CO)(NO) → Co(NO)⁻ + CO", "note": "ωB97M-V is 0.41 eV from CCSD(T) for this value, so the main value is unsure. CCSD(T) is unsure, since its triples move it by 0.66 eV for this value. Its own record has more doubts.", "ωB97M-V": 0.31, "PBE0-D3(BJ)": 0.6, "r²SCAN-D4": 1.09, "B2GP-PLYP-D3(BJ)": 0.94, "CCSD(T)": 0.72}, {"member": "e⁻ + Co(CO)2(NO) → Co(CO)(NO)⁻ + CO", "note": "ωB97M-V is 0.38 eV from CCSD(T) for this value, so the main value is unsure. In ωB97M-V, Co(CO)2(NO) is a mixture of spins (⟨S²⟩ is 1.17, against 0.00 for a pure singlet), and no energy is corrected for that. Its own record has more doubts.", "ωB97M-V": -0.29, "PBE0-D3(BJ)": -0.09, "r²SCAN-D4": 0.35, "B2GP-PLYP-D3(BJ)": 0.1, "CCSD(T)": 0.08}, {"member": "e⁻ + Co(CO)3(NO) → Co(CO)2(NO)⁻ + CO", "note": "In ωB97M-V, Co(CO)3(NO) is a mixture of spins (⟨S²⟩ is 0.76, against 0.00 for a pure singlet), and no energy is corrected for that. In ωB97M-V, Co(CO)2(NO)⁻ is a mixture of spins (⟨S²⟩ is 1.39, against 0.75 for a pure doublet), and no energy is corrected for that.", "ωB97M-V": -0.36, "PBE0-D3(BJ)": -0.31, "r²SCAN-D4": -0.12, "B2GP-PLYP-D3(BJ)": -0.03, "CCSD(T)": -0.09}], "agreement": {"margin": 0.05, "all methods": {"on_each_member's_sign": {"agree": 1, "disagree": 1, "too_close_to_tell": 1}, "on_each_pair's_order": {"agree": 3, "disagree": 0}}, "PBE0-D3(BJ) against ωB97M-V": {"on_each_member's_sign": {"agree": 3, "disagree": 0}, "on_each_pair's_order": {"agree": 3, "disagree": 0}, "mean_difference": 0.18, "mean_absolute_difference_as_percent_of_the_mean_size": 56.2, "mean_absolute_difference_in_changes_between_members_as_percent_of_their_mean_size": 35.8}, "r²SCAN-D4 against ωB97M-V": {"on_each_member's_sign": {"agree": 2, "disagree": 1}, "on_each_pair's_order": {"agree": 3, "disagree": 0}, "mean_difference": 0.553, "mean_absolute_difference_as_percent_of_the_mean_size": 172.9, "mean_absolute_difference_in_changes_between_members_as_percent_of_their_mean_size": 80.6}, "B2GP-PLYP-D3(BJ) against ωB97M-V": {"on_each_member's_sign": {"agree": 1, "disagree": 1, "too_close_to_tell": 1}, "on_each_pair's_order": {"agree": 3, "disagree": 0}, "mean_difference": 0.45, "mean_absolute_difference_as_percent_of_the_mean_size": 140.6, "mean_absolute_difference_in_changes_between_members_as_percent_of_their_mean_size": 44.8}, "CCSD(T) against ωB97M-V": {"on_each_member's_sign": {"agree": 2, "disagree": 1}, "on_each_pair's_order": {"agree": 3, "disagree": 0}, "mean_difference": 0.35, "mean_absolute_difference_as_percent_of_the_mean_size": 109.4, "mean_absolute_difference_in_changes_between_members_as_percent_of_their_mean_size": 20.9}}}]}